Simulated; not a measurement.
{"formula": "La2ZnCrO6", "space_group": "P-1", "property": "magnetic ordering temperature, exchange couplings and magnons", "method": {"name": "r²SCAN+U (U = 1 eV on Cr) fit to collinear orders' energies, with a classical Monte Carlo", "program": "The DFT code and UppASD 6.0.2", "known_error": "On oxides and fluorides with a U it was mostly too low, and came within a quarter of the measured ordering temperature for 7 of 9 in our first test but only 1 of 11 in a second, where it gave 0.1 to 2 times the measured one, and it was far too high for a ferromagnetic iodide."}, "notes": ["These values belong to the calculated collinear order, which may well not be the real one, and another order would have others.", "The couplings are from the energies of collinear orders, with the relaxed crystal held. 17 runs were made, in cells of up to 40 atoms. The k-meshes have 48 to 96 points.", "The model leaves out anisotropy, which can hold a collinear order against a small gain.", "The Curie–Weiss temperature is much rougher than an ordering temperature, and can have the wrong sign where couplings compete.", "A coupling's neighbours are the number of such pairs that an atom of its first site has, on average.", "With the same couplings, quantum spins S would have mean-field and Curie–Weiss temperatures (S + 1)/S times as large as these classical ones.", "With a U the couplings and magnons may still be too strong. Classical spins order too low, which can hide that in the temperature.", "The remaining notes are on the crystal's structure and ground state.", "r²SCAN+U can choose the wrong magnetic order, or give one to a crystal that really has none.", "With a U, an order of the d orbitals can distort a crystal far more than it really does."], "caution": "Some of these results are doubtful; see the notes after them.", "structure": {"cell": {"a": 5.457, "b": 5.508, "c": 5.512, "alpha": 60.28, "beta": 60.83, "gamma": 89.87}, "sites": [["La", "2i", 0.2424, 0.7419, 0.5067], ["Zn", "1a", 0, 0, 0], ["Cr", "1e", 0.5, 0.5, 0], ["O", "2i", 0.2102, 0.3031, 0.0087], ["O", "2i", 0.2218, 0.306, 0.4876], ["O", "2i", 0.3421, 0.817, 0.9246]], "relaxed_in": "r²SCAN+U (U = 1 eV on Cr)", "starting_structure": "a calculated one from the Alexandria database"}, "values": {"neel_temperature_K": null, "mean_field_temperature_K": null, "curie_weiss_temperature_K": -0.5, "model_keeps_the_order": false, "magnon_bandwidth_meV": null, "mean_spins_with_what_they_induce_μB": {"Cr": 2.0}, "chief_couplings": [{"pair": "Cr–Cr", "distance_Å": 5.46, "neighbours": 2, "spins": "opposed", "J_meV": -0.05}, {"pair": "Cr–Cr", "distance_Å": 5.51, "neighbours": 2, "spins": "opposed", "J_meV": -0.41}, {"pair": "Cr–Cr", "distance_Å": 5.51, "neighbours": 2, "spins": "parallel", "J_meV": 0.41}, {"pair": "Cr–Cr", "distance_Å": 5.53, "neighbours": 2, "spins": "opposed", "J_meV": 0.13}, {"pair": "Cr–Cr", "distance_Å": 5.55, "neighbours": 2, "spins": "parallel", "J_meV": 0.09}, {"pair": "Cr–Cr", "distance_Å": 5.59, "neighbours": 2, "spins": "parallel", "J_meV": -0.17}, {"pair": "Cr–Cr", "distance_Å": 7.75, "neighbours": 2, "spins": "opposed", "J_meV": -0.07}]}, "ground_state": {"method": "r²SCAN+U", "program": "dft", "energy_above_hull_meV_per_atom": 21, "magnetic_order": "antiferromagnetic", "kind_of_order_is_decided_in_this_method": false}, "notes_on_the_results": {"notes": ["They are fitted to E = −Σ J e·e over pairs of unit vectors, so a positive J favours parallel spins. There are 7 couplings, out to 7.7 Å, which take in those of longer bonds. The fit misses the energies by 0.01 meV per spin, where those energies span 2.0 meV per spin.", "All of one atom's couplings add up to: Cr +1.48 meV. In such a sum each counts as positive where it favours this order. In the model, parallel spins lie 0.80 meV per spin above this order, with the structure held.", "Cooled in UppASD, the model ends in a spiral or canted state, 0.09 meV per spin below this order. That gain is 10.7% of the cooled state's energy. In that state the Cr–Cr pairs at 5.51 Å that are parallel in this order have a mean cosine of +0.71, and the Cr–Cr pairs at 5.59 Å that are parallel in this order have a mean cosine of −0.53.", "In a classical Monte Carlo (UppASD) the cooled state orders at 3.8 K, against 6.2 K in mean field. Since that state isn't the collinear order that was calculated, neither of its temperatures is given as a value.", "The remaining notes are on the crystal's structure and ground state.", "The crystal's relaxation began in space group R-3 with 10 atoms in the primitive cell, and didn't keep that symmetry.", "The magnetic order is undecided, since the lowest states are too close to rank with confidence.", "The gap depends on the order: in r²SCAN+U and on the same k-points, another state, with a net moment of 2.0 μB per formula unit, has a gap that is 0.21 eV narrower.", "In our tests on oxides of tetravalent or pentavalent Cr, so narrow a gap in r²SCAN with a U was typically a quarter of HSE06's. So it may be several times too narrow, though the only one that we could set against measurement was too wide."]}, "run_times": {"this_property": ["r²SCAN+U single point, 17 runs (spin-polarised): from 18 s (20 atoms, 96 k-points) to 54 s (40 atoms, 48 k-points) on 16 vCPUs (AMD EPYC), summing to 10 min.", "UppASD, classical Heisenberg Monte Carlo temperature scan with the model's ground state (2 spins and 14 couplings per cell, supercells of some thousands of spins): 23 s on 16 vCPUs (AMD EPYC).", "Together these used 2.9 vCPU-hours."]}}